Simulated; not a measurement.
{"reaction": "[MoO(OH)₃(H₂O)] + H₄SiO₄ ⇌ [MoO(H₃SiO₄)(OH)₂(H₂O)₂]", "what": "Exchange of hydroxide, oxide or water for H₄SiO₄, to give Mo(V) with 1 × silicate, at a net charge of 0", "ligand": {"name": "silicate", "as_a_neutral_molecule": "H₄SiO₄", "SMILES_without_its_movable_protons,_and_with_its_donors_numbered": "[O-:1][Si]([O-:2])([O-:3])[O-:4]"}, "about": "An equilibrium in water at 25 °C and infinite dilution, of the sort that decides what wet etches, cleans and polishes dissolve and keep in solution. A complex here has one central atom, and is given in its lowest form found, with whatever number of bound waters that has. Ions and ligands are crossed to fill series, so many of these species would really precipitate, polymerise or react further, or form too slowly to be seen, and none of that is considered.", "series": ["Exchange of hydroxide, oxide or water for H₄SiO₄, to give M(V) with 1 × silicate, at a net charge of 0", "Exchange of hydroxide, oxide or water for L, with a charge of 0, to give Mo(V) with 1 × L, at a net charge of 0", "Exchange of hydroxide, oxide or water for H₄SiO₄, to give Mo(V) with n × silicate, at a net charge of 0", "Exchange of hydroxide, oxide or water for H₄SiO₄, to give Mo(V) with 1 × silicate, at a net charge of q"], "method": {"solvent": "There are two models of the water, both inside a continuum. The fuller one gives each solute 12 explicit outer waters, beyond any that are bound to its centre. The other has no outer waters. The continuum has no hydrogen bonds, and hydrates small or highly charged ions too weakly, so without outer waters a reaction that neutralises charge is often too favourable by many powers of ten.", "structures": "The learned potential OrbMol-v2, with a cheap continuum and corrections from DFT, searched the number of bound waters, the donors, the protons' places, the shape and the conformation. The lowest forms were then relaxed in B3LYP-D4 by PySCF, in C-PCM water with SMD's radii, with def2-SVP on H to F, def2-TZVP on heavier atoms (less the main groups' f functions), and diffuse functions on N, chalcogens and halogens. They were ranked by their free energy in ωB97M-V, the main method, less 8 kJ/mol for each bound water, which is our estimate of its gain from outer waters. The lowest was given outer waters, as were any close second and any likely form with one or two more bound waters, which may last only among outer ones. The lowest of those was then taken, by that method and the potential's vibrations, or by DFT's own where those were in doubt. It's used in every method. The model with no outer waters uses the form from which that cluster was begun, which needn't be its own lowest. Except under its clusters, a species is described below as it is with no outer waters.", "outer_waters": "The learned potential searched about 250 arrangements of the outer waters on that form, and B3LYP-D4 relaxed the whole of the likeliest cluster in which the solute keeps its protons and ligands. Its vibrations are from one-sided differences of DFT's forces, less the potential's estimate of their anharmonic error. A solute X has the chemical potential of X(H₂O)₁₂, less that of (H₂O)₁₂ at a twelfth of the liquid's concentration. One minimum so stands for the liquid's many arrangements. Bound waters may come off as it relaxes, which leaves more than 12 outer ones, and those further ones are subtracted at water's own chemical potential. The solute's conformation isn't searched again among the waters, so it may keep an inner hydrogen bond that they would really open. A free ligand, or an ion with only water's ligands, usually has the mean of two or three independent searches. Any CCSD(T) value with outer waters is ωB97M-V's, plus what CCSD(T) changes in the reaction without them, in which each proton is for this counted as H₃O⁺ less H₂O. There is none if a species has another form among the waters.", "free_energies": "All methods share the terms for nuclear motion: a rigid rotor with B3LYP-D4's unscaled harmonic vibrations, from differences of its forces, with Grimme's free-rotor entropy for modes under about 100 cm⁻¹. Small imaginary wavenumbers, which waters' nearly free turns often give, count as real. The terms include the spin's multiplicity and the symmetry number, which for a complex and its clusters is that of its donors on the nearest ideal polyhedron, halved if it's chiral and its ligand isn't. A linear complex has the whole molecule's, if that is larger. Other forms, conformers and orbital degeneracy aren't counted. Solutes are at 1 mol/L, and water is the pure liquid.", "stand_ins": "So it searched again, with a closed-shell element standing in for the centre, for the outer waters of [MoO(OH)₃(H₂O)], and for the outer waters of [MoO(H₃SiO₄)(OH)₂(H₂O)₂]. DFT relaxed both results with the real element, and the second was taken if it was clearly lower or a new form.", "energies": "Final energies are single points by PySCF, in the def2-TZVPD basis with density fitting, in SMD's continuum of water at 25 °C, with SMD18's radii for Br and I and at least 2 Å for each metal. Elements past Kr have def2's scalar-relativistic core potentials, and there is no other relativity, no spin–orbit coupling and no counterpoise correction. The second continuum is C-PCM, with 1.2 times the van der Waals radii (1.32 Å for H, and at least 2.4 Å for metals) and no surface tensions. The values in a vacuum are on the same structures. There most ions with two or more negative charges don't bind their last electrons, which only the basis holds in. Open shells are unrestricted. Several fillings of the centre's open shell were tried where its levels lie close.", "water": "With outer waters, a water molecule's chemical potential is the step from (H₂O)₁₂ to (H₂O)₁₃, by the means of about 16 searches of each. Without them, it's that of one molecule in the continuum, at 55.34 mol/L.", "properties": "Charges, spins and Wiberg's bond orders are of ωB97M-V's orbitals in SMD, in intrinsic atomic orbitals that are built on the free atoms' Hartree–Fock orbitals. The frontier levels are that calculation's too, where the lowest empty one is often a diffuse state, and the dipole is about the centre of mass.", "tests": "Of 464 species that were searched again with twice the starts, 13 came out over 14 kJ/mol lower with outer waters, which is 2.5 powers of ten in a constant, and 13 as much higher. The largest fall was 25 kJ/mol. Of 925 searches of outer waters on ions that had several, 1 ended over 25 kJ/mol above their middle one, or the lower of two. Such a stray is left out, but wouldn't be noticed in a complex with a ligand, which nearly always has only one. In 189 reactions with no outer waters, ωB97M-V/def2-QZVPPD was 2.9 kJ/mol from the main method on average (4.2% of their free energies' mean size). In 189 reactions with no outer waters, ωB97M-V by Psi4 was 0.9 kJ/mol from the main method on average (1.3% of their free energies' mean size).", "runs": "The runs below include those on rival forms, whose warnings needn't apply to the forms that are used."}, "results": [{"model": "with 12 outer waters", "equation": "[MoO(OH)₃(H₂O)] + H₄SiO₄ ⇌ [MoO(H₃SiO₄)(OH)₂(H₂O)₂]", "known_error": "We found too few measured constants of this sort to check it. As a rough guide, this is the check of our binding constants. Against 553 binding constants that were measured, or follow from measured constants, ωB97M-V's values with 12 outer waters were 2.5 powers of ten off on average (50% of their mean size), with a mean error of +1.8.", "scatter": "Independent searches of one solute's outer waters scatter by about 6 kJ/mol, which here is a standard deviation of about 1.4 in the value.", "log₁₀ K of exchange": {"ωB97M-V": -0.1, "PBE0-D3(BJ)": -1.9, "r²SCAN-D4": -1.9}, "agreement": "The 3 methods agree in sign, and span 1.8. They share the structures and the model of the water, whose errors aren't in that spread."}, {"model": "with no outer waters", "equation": "[MoO(OH)₃(H₂O)] + H₄SiO₄ ⇌ [MoO(H₃SiO₄)(OH)₂(H₂O)₂]", "known_error": "We found too few measured constants of this sort to check it. As a rough guide, this is the check of our binding constants. Against 553 binding constants that were measured, or follow from measured constants, ωB97M-V's values with no outer waters were 9.3 powers of ten off on average (185% of their mean size), with a mean error of +9.3.", "log₁₀ K of exchange": {"ωB97M-V": 0.1, "PBE0-D3(BJ)": -0.3, "r²SCAN-D4": 0.2, "LC-ωPBE-D3(BJ)": 0.0}, "agreement": "The 4 methods differ in sign, and span 0.5. They share the structures and the model of the water, whose errors aren't in that spread.", "in_another_continuum": {"ωB97M-V in C-PCM": 1.6}}], "free_energy's_parts_kJ_per_mol": {"ωB97M-V energy in a vacuum": -43.2, "ωB97M-V SMD solvation": -11.3, "B3LYP-D4 nuclear motion, with spin and symmetry": 53.9, "total with no outer waters": -0.6, "ωB97M-V change to the model with outer waters": 1.2, "total with 12 outer waters": 0.5}, "species": [{"species": "[MoO(OH)₃(H₂O)]", "spin": "doublet", "spins_tried": ["doublet"], "ωB97M-V_⟨S²⟩": 0.755, "coordination_number": 5, "shape": "distorted trigonal bipyramidal", "opposite_each_other": ["H₂O and OH"], "bonds_to_the_centre": [{"donor": "O", "B3LYP-D4_lengths_Å": [1.694], "ωB97M-V_bond_orders": [1.79]}, {"donor": "OH", "B3LYP-D4_lengths_Å": [1.934, 1.94, 1.941], "ωB97M-V_bond_orders": [0.76, 0.72, 0.72]}, {"donor": "H₂O", "B3LYP-D4_lengths_Å": [2.186], "ωB97M-V_bond_orders": [0.29]}], "ωB97M-V_charges_e": {"Mo": 1.84, "OH, on average": -0.47, "O": -0.63, "H₂O": 0.2}, "ωB97M-V_spin_on_the_centre": 0.99, "most_positive_proton": {"on": "O", "ωB97M-V_charge_e": 0.447, "B3LYP-D4_bond_length_Å": 0.973}, "ωB97M-V_levels_eV": {"highest filled": -9.042, "lowest empty": 0.038}, "ωB97M-V_dipole_D": 5.9, "ωB97M-V_SMD_solvation_energy_kJ_per_mol": -112.2, "B3LYP-D4_zero_point_energy_kJ_per_mol": 178.0, "symmetry_number": 1, "searched": {"relaxations by the learned potential": 264, "constitutions ranked by DFT": 15, "forms that DFT began to relax": 6}, "other_forms": [{"form": "[MoO(OH)₃(H₂O)₂]", "spin": "doublet", "shape": "octahedral", "donors": {"O": 1, "OH": 3, "H₂O": 2}, "free_energy_above_it_with_no_outer_waters_kJ_per_mol": {"ωB97M-V": 12.3, "PBE0-D3(BJ)": 17.5, "r²SCAN-D4": 11.6, "LC-ωPBE-D3(BJ)": 15.5}}], "forms_compared_with_outer_waters": {"about": "Each is from its own search, and as DFT left it. Their free energies are by ωB97M-V and the learned potential's vibrations, and are unsure by about 10 kJ/mol. ", "forms": [{"form": "[MoO(OH)₃(H₂O)]", "spin": "doublet", "shape": "trigonal bipyramidal", "donors": {"OH": 3, "O": 1, "H₂O": 1}, "free_energy_kJ_per_mol": 0}, {"form": "[MoO(OH)₃(H₂O)₂]", "spin": "doublet", "shape": "octahedral", "donors": {"O": 1, "OH": 3, "H₂O": 2}, "free_energy_kJ_per_mol": 7}]}, "its_clusters_with_outer_waters": [{"hydrogen_bonds_given_to_the_outer_waters": 5, "hydrogen_bonds_taken_from_them": 6, "ωB97M-V_charge_on_them_e": 0.0, "B3LYP-D4_bonds_to_the_centre_Å": {"O": [1.686], "OH": [1.956, 1.964, 1.967], "H₂O": [2.107]}, "ωB97M-V_chemical_potential_less_that_with_no_outer_waters_kJ_per_mol": -11.5}, {"hydrogen_bonds_given_to_the_outer_waters": 5, "hydrogen_bonds_taken_from_them": 5, "ωB97M-V_charge_on_them_e": 0.06, "B3LYP-D4_bonds_to_the_centre_Å": {"O": [1.688], "OH": [1.952, 1.966, 1.971], "H₂O": [2.087]}, "ωB97M-V_chemical_potential_less_that_with_no_outer_waters_kJ_per_mol": -6.6}]}, {"species": "H₄SiO₄", "spin": "singlet", "the_ligands'_movable_protons_are_on": {"O": 4}, "most_positive_proton": {"on": "O", "ωB97M-V_charge_e": 0.428, "B3LYP-D4_bond_length_Å": 0.969}, "ωB97M-V_most_negative_donor's_charge_e": -0.92, "ωB97M-V_levels_eV": {"highest filled": -11.719, "lowest empty": 0.585}, "ωB97M-V_dipole_D": 0.04, "ωB97M-V_SMD_solvation_energy_kJ_per_mol": -61.8, "B3LYP-D4_zero_point_energy_kJ_per_mol": 146.7, "symmetry_number": 2, "searched": {"relaxations by the learned potential": 176, "constitutions ranked by DFT": 1, "forms that DFT began to relax": 5}, "its_clusters_with_outer_waters": [{"hydrogen_bonds_given_to_the_outer_waters": 4, "hydrogen_bonds_taken_from_them": 5, "ωB97M-V_charge_on_them_e": 0.13, "ωB97M-V_chemical_potential_less_that_with_no_outer_waters_kJ_per_mol": 3.9}, {"hydrogen_bonds_given_to_the_outer_waters": 4, "hydrogen_bonds_taken_from_them": 5, "ωB97M-V_charge_on_them_e": 0.13, "ωB97M-V_chemical_potential_less_that_with_no_outer_waters_kJ_per_mol": 3.7}, {"hydrogen_bonds_given_to_the_outer_waters": 4, "hydrogen_bonds_taken_from_them": 5, "ωB97M-V_charge_on_them_e": 0.12, "ωB97M-V_chemical_potential_less_that_with_no_outer_waters_kJ_per_mol": 6.5}]}, {"species": "[MoO(H₃SiO₄)(OH)₂(H₂O)₂]", "spin": "doublet", "spins_tried": ["doublet"], "ωB97M-V_⟨S²⟩": 0.755, "coordination_number": 6, "shape": "distorted octahedral", "opposite_each_other": ["H₂O and O", "H₂O and OH", "O of H₃SiO₄ and OH"], "bonds_to_the_centre": [{"donor": "O of H₃SiO₄", "B3LYP-D4_lengths_Å": [1.998], "ωB97M-V_bond_orders": [0.58]}, {"donor": "O", "B3LYP-D4_lengths_Å": [1.686], "ωB97M-V_bond_orders": [1.86]}, {"donor": "OH", "B3LYP-D4_lengths_Å": [1.937, 1.95], "ωB97M-V_bond_orders": [0.75, 0.71]}, {"donor": "H₂O", "B3LYP-D4_lengths_Å": [2.158, 2.62], "ωB97M-V_bond_orders": [0.32, 0.1]}], "ωB97M-V_charges_e": {"Mo": 1.8, "H₃SiO₄": -0.55, "OH, on average": -0.47, "O": -0.58, "H₂O, on average": 0.13}, "ωB97M-V_spin_on_the_centre": 0.96, "the_ligands'_movable_protons_are_on": {"O": 3}, "most_positive_proton": {"on": "O", "ωB97M-V_charge_e": 0.44, "B3LYP-D4_bond_length_Å": 0.972}, "ωB97M-V_levels_eV": {"highest filled": -8.723, "lowest empty": 0.153}, "ωB97M-V_dipole_D": 13.6, "ωB97M-V_SMD_solvation_energy_kJ_per_mol": -185.3, "B3LYP-D4_zero_point_energy_kJ_per_mol": 334.1, "symmetry_number": 0.5, "searched": {"relaxations by the learned potential": 220, "constitutions ranked by DFT": 23, "forms that DFT began to relax": 9}, "other_forms": [{"form": "[MoO(H₃SiO₄)(OH)₂(H₂O)]", "spin": "doublet", "shape": "trigonal bipyramidal", "donors": {"O of H₃SiO₄": 1, "O": 1, "OH": 2, "H₂O": 1}, "the_ligands'_movable_protons_are_on": {"O": 3}, "free_energy_above_it_with_no_outer_waters_kJ_per_mol": {"ωB97M-V": -6.1, "PBE0-D3(BJ)": -10.9, "r²SCAN-D4": -4.6, "LC-ωPBE-D3(BJ)": -9.9}}], "B3LYP-D4_harmonic_wavenumbers_cm⁻¹": "44 73 97 119 122 130 146 168 184 196 204 212 221 233 259 269 276 296 305 337 350 372 380 390 426 436 453 489 558 567 601 640 737 764 798 853 871 883 906 966 970 990 1024 1572 1596 3227 3648 3756 3757 3762 3767 3803 3812 3833", "B3LYP-D4_atoms_Å": "Mo 0.000 0.000 0.000; O -0.616 1.898 0.104; Si -0.360 3.215 0.979; O -0.351 2.685 2.558; O -1.575 4.277 0.709; O 1.053 3.982 0.652; O 1.326 -1.402 0.278; O 0.674 0.380 -1.776; O -1.446 -0.827 -0.257; O -0.005 0.089 2.156; O 2.153 1.366 0.600; H 0.047 3.233 3.252; H -1.536 5.156 1.114; H 1.798 3.350 0.625; H 1.946 -1.605 -0.441; H 1.206 -0.315 -2.196; H -0.089 1.007 2.537; H 0.708 -0.374 2.628; H 2.800 1.205 -0.107; H 2.576 1.024 1.403", "forms_compared_with_outer_waters": {"about": "Each is from its own search, and as DFT left it. Their free energies are by ωB97M-V and the learned potential's vibrations, and are unsure by about 10 kJ/mol. ", "forms": [{"form": "[MoO(H₃SiO₄)(OH)₂(H₂O)₂]", "spin": "doublet", "shape": "octahedral", "donors": {"O of H₃SiO₄": 1, "OH": 2, "O": 1, "H₂O": 2}, "the_ligands'_movable_protons_are_on": {"O": 3}, "free_energy_kJ_per_mol": 0}, {"form": "[MoO(H₃SiO₄)(OH)₂(H₂O)]", "spin": "doublet", "shape": "trigonal bipyramidal", "donors": {"O of H₃SiO₄": 1, "O": 1, "OH": 2, "H₂O": 1}, "the_ligands'_movable_protons_are_on": {"O": 3}, "free_energy_kJ_per_mol": 8}]}, "its_clusters_with_outer_waters": [{"hydrogen_bonds_given_to_the_outer_waters": 7, "hydrogen_bonds_taken_from_them": 6, "ωB97M-V_charge_on_them_e": 0.16, "B3LYP-D4_bonds_to_the_centre_Å": {"O of H₃SiO₄": [1.988], "O": [1.684], "OH": [1.938, 1.991], "H₂O": [2.148, 2.576]}, "ωB97M-V_chemical_potential_less_that_with_no_outer_waters_kJ_per_mol": -3.2}], "the_first_cluster's_B3LYP-D4_atoms_Å": "Mo 0.000 0.000 0.000; O -1.005 1.677 0.358; Si -0.800 2.985 1.271; O -0.477 2.459 2.801; O -2.148 3.910 1.225; O 0.451 3.920 0.727; O 1.660 -1.096 -0.083; O 0.287 0.588 -1.825; O -1.208 -1.166 -0.128; O 0.247 -0.027 2.133; O 1.910 1.696 0.332; H 0.265 2.880 3.331; H -2.082 4.790 1.689; H 1.201 3.342 0.447; H 2.370 -0.761 -0.670; H -0.186 1.419 -2.086; H 0.013 0.836 2.576; H 1.144 -0.338 2.453; H 2.577 1.419 -0.337; H 2.389 1.658 1.195; O -0.885 -2.433 3.353; H -0.683 -1.576 2.936; H -0.031 -2.914 3.305; O 2.643 -1.062 2.482; H 2.503 -1.151 1.506; H 2.446 -1.960 2.837; O 1.669 -3.593 2.985; H 1.627 -3.793 2.013; H 2.058 -4.373 3.408; O -0.858 2.919 -2.733; H -0.175 3.598 -2.631; H -1.642 3.278 -2.248; O -1.693 6.206 2.567; H -0.709 6.225 2.628; H -1.930 7.008 2.077; O -3.075 3.886 -1.400; H -2.825 3.988 -0.453; H -3.317 4.776 -1.696; O 3.597 0.452 -1.469; H 3.252 0.364 -2.393; H 4.561 0.375 -1.520; O 2.117 0.071 -3.702; H 1.375 0.246 -3.060; H 2.061 0.783 -4.357; O 3.236 1.625 2.750; H 3.159 0.651 2.865; H 4.185 1.803 2.673; O 1.093 5.810 2.603; H 0.999 5.223 1.815; H 1.697 6.519 2.336; O 1.591 3.462 4.099; H 1.648 4.339 3.663; H 2.266 2.893 3.667; O 1.420 -3.765 0.286; H 2.125 -4.215 -0.202; H 1.533 -2.801 0.078"}], "run_times": ["a search by a learned potential (OrbMol-v2, with a cheap continuum), with single points by B3LYP-D4 in C-PCM water in PySCF, 3 runs (3 to 14 atoms): 18 to 127 s each on 8 vCPUs (AMD EPYC).", "relaxation of the likeliest forms by B3LYP-D4 in C-PCM water, in PySCF (14 atoms): 350 s on 8 vCPUs (AMD EPYC).", "a search by a learned potential (OrbMol-v2, with a cheap continuum), with single points and forces by B3LYP-D4 in C-PCM water in PySCF (14 atoms): 196 s on 8 vCPUs (AMD EPYC).", "relaxation of the likeliest forms by B3LYP-D4 in C-PCM water, in PySCF, 2 runs (3 to 9 atoms): 17 to 154 s each on 4 vCPUs (AMD EPYC).", "vibrations by B3LYP-D4 in C-PCM water, in PySCF, 3 runs (3 to 11 atoms): 5 to 342 s each on 4 vCPUs (AMD EPYC).", "def2-TZVPD single points in PySCF, in four functionals in SMD water, and in ωB97M-V also in C-PCM and a vacuum, 13 runs (3 to 20 atoms): 11 to 1,074 s each on 4 vCPUs (AMD EPYC).", "vibrations by B3LYP-D4 in C-PCM water, in PySCF, 3 runs (14 to 20 atoms): 214 to 640 s each on 16 vCPUs (AMD EPYC, Intel Xeon).", "a search of outer waters by a learned potential (OrbMol-v2, with a cheap continuum), 9 runs (45 to 56 atoms): 547 to 1,248 s each on 32 vCPUs (AMD EPYC, Intel Xeon).", "relaxation with outer waters by B3LYP-D4 in C-PCM water, in PySCF, 11 runs (45 to 50 atoms): 342 to 1,419 s each on 16 vCPUs (AMD EPYC, Intel Xeon).", "a search of outer waters by a learned potential (OrbMol-v2, with a cheap continuum), with a closed-shell stand-in for the centre, 6 runs (47 to 56 atoms): 567 to 1,463 s each on 32 vCPUs (AMD EPYC, Intel Xeon).", "def2-TZVPD single points in PySCF, in three functionals in SMD water, 7 runs (45 to 50 atoms): 561 to 1,502 s each on 16 vCPUs (AMD EPYC, Intel Xeon).", "vibrations with outer waters by B3LYP-D4 in C-PCM water, in PySCF, 11 runs (45 to 56 atoms): 1,294 to 2,839 s each on 32 vCPUs (AMD EPYC, Intel Xeon).", "a search by a learned potential (OrbMol-v2, with a cheap continuum), with single points and forces by B3LYP-D4 in C-PCM water in PySCF (20 atoms): 634 s on 16 vCPUs (AMD EPYC).", "relaxation of the likeliest forms by B3LYP-D4 in C-PCM water, in PySCF (20 atoms): 877 s on 16 vCPUs (AMD EPYC).", "relaxation with outer waters by B3LYP-D4 in C-PCM water, in PySCF, 4 runs (53 to 56 atoms): 1,150 to 3,125 s each on 32 vCPUs (AMD EPYC).", "def2-TZVPD single points in PySCF, in three functionals in SMD water, 2 runs (53 to 56 atoms): 1,696 to 1,728 s each on 32 vCPUs (AMD EPYC)."]}